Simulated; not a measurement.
{"formula": "TlHgCl3", "space_group": "Pnma", "property": "orbital make-up of the electronic states", "method": {"name": "r²SCAN+rVV10, with Löwdin's projections of the states", "program": "our DFT code", "known_error": "In our tests on 61 crystals, our DFT code and VASP agreed within 0.05 eV on a centre and 1 point on a share nine times in ten, but another choice of orbitals often changes a share by 10 to 60% of itself, and typically moves a centre by 0.1 eV, or by 0.3 for an early metal's d and 0.7 for a metal's p."}, "notes": ["Our DFT code projects the states on free atoms' orbitals, made orthogonal by Löwdin's method, and our own script averages over energy, so counts and shares are approximate.", "A shell's centre is the mean energy of the middle 80% of its filled states, over all its element's atoms, and its marks are the means around their 10% and 90% points. Its count includes its share of the bonds, so a formally empty shell has one too.", "Energies are from the valence-band top, and states are counted down to −17 eV. A shell may have gaps between its marks, so its centre is a mean and needn't be a level. Weight in a distant band can pull a mark far out, and the centre too.", "The shares of the highest filled and the lowest empty state are means over any states that are degenerate with them. Those within 0.3 eV can differ, since a flatter band nearby can outweigh that state.", "These states are calculated without spin–orbit coupling, which would split Hg 5d and Tl 6p.", "The remaining notes are on the crystal's structure and ground state.", "Without spin–orbit coupling, the gap in r²SCAN+rVV10 of a halide of Tl or Pb is typically about 10% too narrow."], "caution": "Some of these results are doubtful; see the notes after them.", "values": {"filled_shells": {"Tl 6s": {"electrons_per_atom": 2.0, "centre_eV": -2.93, "lower_mark_eV": -4.6, "upper_mark_eV": -0.3}, "Tl 6p": {"electrons_per_atom": 0.8, "centre_eV": null, "lower_mark_eV": null, "upper_mark_eV": -1.3}, "Hg 5d": {"electrons_per_atom": 10.0, "centre_eV": -5.6, "lower_mark_eV": -6.2, "upper_mark_eV": -3.8}, "Cl 3p": {"electrons_per_atom": 5.5, "centre_eV": -2.01, "lower_mark_eV": -4.5, "upper_mark_eV": -0.6}}, "shares_within_0.3_eV_of_the_valence_band_top_percent": {"Cl 3p": 66, "Tl 6s": 26, "Hg 5d": 6, "Tl 6p": 1, "the rest": 2}, "shares_within_0.3_eV_of_the_conduction_band_bottom_percent": {"Cl 3p": 31, "Tl 6p": 12, "Hg 5d": 2, "Tl 6s": 1, "the rest": 55}, "shares_of_the_highest_filled_state_percent": {"Cl 3p": 63, "Tl 6s": 31, "Hg 5d": 5, "the rest": 1}, "shares_of_the_lowest_empty_state_percent": {"Cl 3p": 29, "Tl 6p": 12, "Hg 5d": 2, "Tl 6s": 1, "the rest": 56}}, "structure": {"cell": {"a": 8.911, "b": 4.275, "c": 14.072}, "sites": [["Tl", "4c", 0.0601, 0.25, 0.1704], ["Hg", "4c", 0.3268, 0.25, 0.95], ["Cl", "4c", 0.2201, 0.25, 0.7909], ["Cl", "4c", 0.3441, 0.25, 0.5134], ["Cl", "4c", 0.4594, 0.25, 0.1044]], "relaxed_in": "r²SCAN+rVV10", "starting_structure": "a calculated one from the Materials Project"}, "ground_state": {"method": "r²SCAN+rVV10", "program": "our DFT code", "energy_above_hull_meV_per_atom": 0, "magnetic_order": "none"}, "notes_on_the_results": {"notes": ["Part of Tl 6p lies far down, among the s bands, which pull its lower mark down to −14.6 eV, and can pull its centre too, which comes out at −5.26 eV, so neither is given as a value.", "The rest of the states lies in shells that aren't named, such as most elements' outer s, or in no orbital, as between the atoms. At the conduction-band bottom it is so large that the named shells are a poor description. Most metals' empty p shells aren't projected on, so their neighbours' counts and shares take in part of that weight."]}, "run_times": {"this_property": ["Our DFT code, r²SCAN+rVV10 single point with density of states (20 atoms, 54 k-points, 364-point k-mesh for the density of states): 45 s on 16 vCPUs (AMD EPYC)."]}}